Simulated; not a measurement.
{"formula": "Sr2MgSi2O7", "space_group": "P-42_1m", "property": "relaxed structure and ground state", "method": {"name": "PBE", "program": "dft", "in_general": "The crystal is relaxed with density functional theory in a plane-wave PAW code, using PBE, a GGA functional, with spin. DFT starts from a learned potential's guess (PET-MAD or PET-OMat) where that lies near the starting structure, and from the starting structure too where the guess goes far. A few collinear magnetic orders are tried wherever a moment survives, and the relaxation keeps the starting symmetry unless such an order lowers it. All this is at 0 K, for perfectly ordered crystals, without zero-point energy, spin–orbit coupling, a Hubbard U or long-range dispersion forces."}, "values": {"volume_Å3_per_atom": 14.23, "density_g_per_cm3": 3.58, "formation_energy_eV_per_atom": -2.982, "band_gap_eV": 4.52, "least_direct_gap_eV": 4.8, "magnetic_order": "none"}, "structure": {"cell": {"a": 8.09, "c": 5.218}, "sites": [["Sr", "4e", 0.1663, 0.6663, 0.4924], ["Mg", "2a", 0, 0, 0], ["Si", "4e", 0.3612, 0.8612, 0.0566], ["O", "2c", 0, 0.5, 0.8343], ["O", "4e", 0.3599, 0.8599, 0.7465], ["O", "8f", 0.0797, 0.1897, 0.8012]], "relaxed_in": "PBE", "starting_structure": "a measured one from the Crystallography Open Database", "before_relaxation": {"space_group": "P-42_1m", "cell": {"a": 8.011, "c": 5.164}, "sites": [["Sr", "4e", 0.1659, 0.6659, 0.4926], ["Mg", "2a", 0, 0, 0], ["Si", "4e", 0.3647, 0.8647, 0.0542], ["O", "2c", 0, 0.5, 0.842], ["O", "4e", 0.3616, 0.8616, 0.7494], ["O", "8f", 0.0788, 0.1947, 0.8111]]}}, "measured": ["Measured at 293 K: a = 8.011 Å and c = 5.164 Å (Endo et al., Inorganic Chemistry, 2010; COD 4317123). The relaxed volume is 3.0% larger. In the measured cell, the relaxed fractional coordinates put every atom within 0.07 Å of its measured place."], "notes_on_the_results": {"notes": ["Relaxed Sr₂MgSi₂O₇: space group P-42_1m, 24 atoms in the primitive cell, 14.23 Å³ per atom, 3.58 g/cm³", "Neighbours: Sr has 8 O at 2.57 to 2.81 Å. Mg has 4 O at 1.96 Å [MgO₄ tetrahedron, angles 106 to 116°]. Si has 4 O (1 at 1.62, 2 at 1.64 and 1 at 1.69 Å) [SiO₄ tetrahedron, angles 102 to 117°]. O1 has 2 Si at 1.69 Å (141° apart) and 2 Sr at 2.61 Å. O2 has 1 Si at 1.62 Å and 3 Sr (1 at 2.58 and 2 at 2.78 Å). O3 has 1 Si at 1.64 Å, 1 Mg at 1.96 Å and 2 Sr at 2.57 and 2.81 Å. The shortest Mg–Si distance is 3.14 Å, Si–Si 3.18 Å, Sr–Si 3.18 Å, Sr–Sr 3.80 Å and Sr–Mg 3.96 Å.", "Formation energy: −2.982 eV per atom, from fcc Sr (space group Fm-3m), hcp Mg (space group P6_3/mmc), Si (space group Fd-3m) and O₂ molecules.", "Magnetism: no moments survive from a start with parallel spins.", "Band gap (PBE): 4.52 eV, indirect, from Z to Γ. The least direct gap is 4.80 eV, at Γ."]}, "run_times": {"this_calculation": ["PBE single point, 2 runs (24 atoms): 11 s (24 k-points, spin-polarised) and 16 s (175 k-points) on 4 vCPUs (AMD EPYC).", "PBE relaxation (24 atoms, 24 k-points, 6 steps): 10 s on 4 vCPUs (AMD EPYC).", "PBE single point with band energies, 2 runs (24 atoms, 24 k-points): 7 s (bands at 6 k-points) and 16 s (bands at 39 k-points) on 4 vCPUs (AMD EPYC).", "Together these used 4.0 vCPU-minutes."]}}